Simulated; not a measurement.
{"formula": "Cs3CuF6", "space_group": "C2/m", "property": "magnetic ground state among collinear orders", "method": {"name": "r²SCAN", "program": "dft", "known_error": "On insulators without a U in our tests, it told rightly whether a magnet has a net moment or is an antiferromagnet in 124 of 135, missed measured ordered moments by 0.4 μB on average, and gave an order to 9 of 22 that really have none. Its competing phases and elements may have used any of our builds. Put on one zero, their energies agreed within 0.13 meV per atom in nine of ten, but about one magnetic run in fifty ended in another state."}, "notes": ["The moments are spins alone, and a site's is that within a sphere whose radius is about 0.4 of its atom's shortest bond.", "A label such as F2 counts that element's sites, in the structure's order."], "caution": "Some of these results are doubtful; see the notes after them.", "structure": {"cell": {"a": 11.374, "b": 6.51, "c": 6.72, "beta": 124.85}, "sites": [["Cs", "2a", 0, 0, 0], ["Cs", "4i", 0.2451, 0, 0.7422], ["Cu", "2d", 0, 0.5, 0.5], ["F", "4i", 0.3003, 0, 0.2522], ["F", "8j", 0.0276, 0.2937, 0.3304]], "relaxed_in": "r²SCAN", "starting_structure": "a calculated one from the Alexandria database"}, "values": {"magnetic_order": "antiferromagnetic", "kind_of_order_is_decided_in_this_method": true, "net_moment_μB_per_formula_unit": 0.0, "site_moments_μB": {"Cu": [1.21, -1.21], "F2": [0.13, -0.13], "F1": [0.13, -0.13]}, "list_of_orders": [{"order": "the ground state's order (spins opposed in all of the Cu–Cu pairs at 6.51 Å, half at 6.55 Å, half at 6.67 Å and none at 6.72 Å)", "energy_meV_per_magnetic_atom": -2.6}, {"order": "spins opposed in none of the Cu–Cu pairs at 6.51 Å, all at 6.55 Å, none at 6.67 Å and all at 6.72 Å", "energy_meV_per_magnetic_atom": -2.5}, {"order": "spins opposed in none of the Cu–Cu pairs at 6.51 Å, none at 6.55 Å, all at 6.67 Å and all at 6.72 Å", "energy_meV_per_magnetic_atom": -2.5}, {"order": "parallel spins", "energy_meV_per_magnetic_atom": 0}]}, "ground_state": {"method": "r²SCAN", "program": "dft", "energy_above_hull_meV_per_atom": 0}, "notes_on_the_results": {"notes": ["By their coarse meshes of k-points, the list's energies can be several meV off.", "The crystal's relaxation began in space group P-1 with 10 atoms in the primitive cell, and ended within 0.03 Å of the higher symmetry of space group C2/m.", "Spins are opposed in all of the Cu–Cu pairs at 6.51 Å and in half at 6.55 Å. The spins form alternating (110) layers, 5.3 Å apart. With its spins parallel, the net moment is 2.00 μB per formula unit, which counts the spin outside the spheres too.", "This is the lowest state found from seven collinear starts. The list's distances and energies, per Cu, are from rougher runs with fewer k-points, on the structure relaxed from parallel spins. With the two compared states relaxed and with the full k-points, this state lies 2.6 meV per Cu below parallel spins. The list leaves out further states, from +0.1 up.", "Without a U, the gap in r²SCAN of a compound with moments on an open d shell can be several times too narrow."]}}